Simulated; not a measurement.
{"material": "amorphous MgTiO₃ on Si", "family": "amorphous insulators on silicon, germanium and other cubic channels", "design": {"channel": "Si", "host": "Mg", "guest": "Ti", "share": 0.5, "nitrogen": 0}, "what": "one periodic stack of amorphous MgTiO₃ and Si(001), with two interfaces", "formula": "Mg25Ti25O91Si88", "method": "A stack is periodic, with two abrupt interfaces on Si(001), and has no native oxide, interlayer, hydrogen or fixed charge. The insulator has just enough extra anions to take the electrons of the faces' cut bonds. The insulator was melted and quenched between the faces by the learned potential PET-MAD, with every mass set to 25 u, under restraints that keep the channel whole, its back bonds free of anions, the anions apart and the film unpolarised. Then r²SCAN relaxed it for up to about eight steps at one k-point, with the channel's inner planes held, and lined up the two sides by the potentials at their atoms. The insulator's edges are medians over 6 cells of the glass alone, which PET-MAD quenched and r²SCAN relaxed. They are from PBE0 with 1/ε∞ of exact exchange, in one snapshot of PET-MAD's zero-point and 300 K vibrations. The channel's edges are HSE06's at r²SCAN's lattice, with the valence edge raised as spin–orbit coupling raises r²SCAN's. The code is our DFT code, but for the channel's lattice and spin–orbit shift and the glass's ε∞, which are VASP's.", "check_against_measurements": {"summary": "This method failed its check, against internal photoemission from one group on 12 channels and photoemission from seven groups on silicon. Between channels, a change in the insulator's conduction edge over the channel's valence edge was 0.68 eV off (root mean square), where 0.5 was allowed and predicting no change gives 0.70. A change of insulator was 0.69 eV off for electrons, against 0.64, and 0.87 for holes, against 0.92. Without silica, both were about twice as far off as predicting no change. Against internal photoemission, the conduction edges of insulators other than silica lay 0.5 eV too low on silicon, on average, and 0.5 eV too high on germanium. Barriers for holes were 0.7 eV too high on average, and Al₂O₃'s and HfO₂'s on silicon 0.9 to 2.3 eV too high. Nine of the alloy channels weren't compared, SiGe among them. The channel's gap, which the barrier for electrons subtracts, is unchecked, as are the density, the permittivity and the bonds.", "properties": {}}, "caveats": ["The potential feels no long-range field, and it sets where the ions near the interface end up, and so the interface's dipole. Melting eight pairs again in r²SCAN moved their mean barriers by up to 0.7 eV, and the standard errors leave that out.", "A stack has a gap if r²SCAN gives it over 0.3 eV at its one k-point. The others are averaged in, and the mean is unsound if they are the majority.", "By our own rule, a cell is partly crystallised if its cations' strongest Bragg peak is over half a perfect crystal's. Glassy ones have 0.15 to 0.4 of it, and some lie between.", "The hybrid's gaps of these glasses can miss those of real films by about 2 eV either way. Silica's is 9.9 eV against a measured 8.9 (Afanas'ev and Stesmans, 2000)."], "against_photoemission": "This very pair wasn't compared. In the check's MgO on Si, the insulator's conduction edge over the channel's valence edge is 0.80 eV below one group's measured value, and the barrier for holes is 0.31 eV above what follows from that group's gap of the insulator. In the check's TiO₂ on Si, the barrier for holes is 1.13 eV above one group's measured value. This design may miss by another amount.", "this_stack": {"electron_barrier_ev": 0.627, "hole_barrier_ev": 3.489, "r2scan_gap_at_one_k_point_ev": 0.81}, "mean_of_all_stacks": {"electron_barrier_ev": 0.495, "hole_barrier_ev": 3.624, "percent_with_a_gap": 60.0}, "partly_crystallised": false, "strongest_bragg_peak_of_the_cations": 0.24, "mean_atom_of_the_channel_faces": {"bonds_to_insulator_anions": 2.0, "bonds_to_insulator_cations": 0.125, "bonds_along_the_face": 0.0, "share_with_under_four_bonds": 0.0}, "largest_force_left_ev_angstrom": 0.226, "quench_ps": 13.8, "structure_from_learned_potential": {"lattice_angstrom": [[10.88, 0.0, 0.0], [0.0, 10.88, 0.0], [0.0, 0.0, 30.943]], "sites_fractional": [["Si", 0.9662, 0.9724, 0.4381], ["Si", 0.2677, 0.2469, 0.439], ["Si", 0.0388, 0.4998, 0.4476], ["Si", 0.2149, 0.7407, 0.4411], ["Si", 0.5224, 0.0146, 0.4383], ["Si", 0.7276, 0.2237, 0.4385], ["Si", 0.4728, 0.4615, 0.4481], ["Si", 0.7661, 0.7578, 0.4405], ["Si", 0.1346, 0.3703, 0.3964], ["Si", 0.3778, 0.116, 0.3941], ["Si", 0.1116, 0.8695, 0.3933], ["Si", 0.3727, 0.6232, 0.4042], ["Si", 0.6206, 0.3743, 0.3987], ["Si", 0.8711, 0.1217, 0.3948], ["Si", 0.6285, 0.8686, 0.3958], ["Si", 0.8836, 0.6126, 0.4012], ["Si", 0.0007, 0.2504, 0.353], ["Si", 0.2457, 0.9956, 0.3518], ["Si", 0.9922, 0.74, 0.3512], ["Si", 0.254, 0.5022, 0.3534], ["Si", 0.4993, 0.2496, 0.3519], ["Si", 0.7472, 0.9974, 0.3508], ["Si", 0.4961, 0.7447, 0.3548], ["Si", 0.7501, 0.4992, 0.3548], ["Si", 0.125, 0.125, 0.3076], ["Si", 0.375, 0.375, 0.3076], ["Si", 0.125, 0.625, 0.3076], ["Si", 0.375, 0.875, 0.3076], ["Si", 0.625, 0.125, 0.3076], ["Si", 0.875, 0.375, 0.3076], ["Si", 0.625, 0.625, 0.3076], ["Si", 0.875, 0.875, 0.3076], ["Si", 0.0, 0.0, 0.2637], ["Si", 0.25, 0.25, 0.2637], ["Si", 0.0, 0.5, 0.2637], ["Si", 0.25, 0.75, 0.2637], ["Si", 0.5, 0.0, 0.2637], ["Si", 0.75, 0.25, 0.2637], ["Si", 0.5, 0.5, 0.2637], ["Si", 0.75, 0.75, 0.2637], ["Si", 0.125, 0.375, 0.2197], ["Si", 0.375, 0.125, 0.2197], ["Si", 0.125, 0.875, 0.2197], ["Si", 0.375, 0.625, 0.2197], ["Si", 0.625, 0.375, 0.2197], ["Si", 0.875, 0.125, 0.2197], ["Si", 0.625, 0.875, 0.2197], ["Si", 0.875, 0.625, 0.2197], ["Si", 0.0, 0.25, 0.1758], ["Si", 0.25, 0.0, 0.1758], ["Si", 0.0, 0.75, 0.1758], ["Si", 0.25, 0.5, 0.1758], ["Si", 0.5, 0.25, 0.1758], ["Si", 0.75, 0.0, 0.1758], ["Si", 0.5, 0.75, 0.1758], ["Si", 0.75, 0.5, 0.1758], ["Si", 0.125, 0.125, 0.1318], ["Si", 0.375, 0.375, 0.1318], ["Si", 0.125, 0.625, 0.1318], ["Si", 0.375, 0.875, 0.1318], ["Si", 0.625, 0.125, 0.1318], ["Si", 0.875, 0.375, 0.1318], ["Si", 0.625, 0.625, 0.1318], ["Si", 0.875, 0.875, 0.1318], ["Si", 0.9987, 0.0022, 0.088], ["Si", 0.2461, 0.2538, 0.0884], ["Si", 0.9986, 0.4994, 0.0855], ["Si", 0.2498, 0.7515, 0.0866], ["Si", 0.4995, 0.9998, 0.0878], ["Si", 0.7508, 0.2513, 0.085], ["Si", 0.5006, 0.4986, 0.0861], ["Si", 0.7527, 0.7469, 0.0887], ["Si", 0.1306, 0.3807, 0.041], ["Si", 0.3682, 0.1242, 0.0462], ["Si", 0.1188, 0.8748, 0.0437], ["Si", 0.3742, 0.6268, 0.0422], ["Si", 0.6219, 0.3707, 0.0391], ["Si", 0.8799, 0.1253, 0.0411], ["Si", 0.6317, 0.8761, 0.0463], ["Si", 0.8692, 0.6222, 0.0413], ["Si", 0.0282, 0.2332, 0.9984], ["Si", 0.2261, 0.0199, 0.0015], ["Si", 0.9776, 0.7671, 0.9995], ["Si", 0.2743, 0.4868, 0.9939], ["Si", 0.4665, 0.2606, 0.9994], ["Si", 0.7714, 0.9758, 0.9996], ["Si", 0.5244, 0.7373, 0.0033], ["Si", 0.7198, 0.5238, 0.9947], ["Ti", 0.4654, 0.397, 0.8146], ["O", 0.0952, 0.1153, 0.771], ["O", 0.3781, 0.3797, 0.9917], ["O", 0.5957, 0.2413, 0.5576], ["Ti", 0.862, 0.7673, 0.7597], ["Ti", 0.6659, 0.7994, 0.6042], ["O", 0.1654, 0.8782, 0.7474], ["O", 0.9535, 0.9138, 0.7983], ["Mg", 0.1877, 0.6168, 0.6192], ["O", 0.7949, 0.6645, 0.8755], ["Mg", 0.5966, 0.6712, 0.7811], ["O", 0.116, 0.3143, 0.835], ["Mg", 0.9731, 0.9622, 0.8647], ["O", 0.2811, 0.7309, 0.8045], ["O", 0.0948, 0.7645, 0.6323], ["O", 0.1369, 0.0614, 0.8701], ["O", 0.4752, 0.3055, 0.7015], ["O", 0.8559, 0.1711, 0.7883], ["O", 0.3127, 0.31, 0.5427], ["O", 0.7801, 0.2699, 0.4849], ["Mg", 0.6616, 0.587, 0.5248], ["Ti", 0.1936, 0.4092, 0.8718], ["Mg", 0.6848, 0.1774, 0.8002], ["Ti", 0.7469, 0.072, 0.8983], ["O", 0.8447, 0.3, 0.597], ["O", 0.9885, 0.0271, 0.7024], ["O", 0.8756, 0.8731, 0.9874], ["O", 0.5793, 0.8024, 0.6583], ["O", 0.072, 0.4083, 0.5787], ["O", 0.3025, 0.742, 0.7045], ["O", 0.4759, 0.1893, 0.955], ["O", 0.5354, 0.8771, 0.8755], ["O", 0.3339, 0.1187, 0.718], ["O", 0.2973, 0.256, 0.6326], ["O", 0.8198, 0.1079, 0.5561], ["Ti", 0.9411, 0.1417, 0.6017], ["O", 0.277, 0.9746, 0.9534], ["O", 0.2041, 0.4641, 0.6517], ["Mg", 0.6272, 0.9105, 0.7445], ["O", 0.6246, 0.1166, 0.8568], ["Ti", 0.455, 0.7092, 0.6829], ["O", 0.0124, 0.0222, 0.4844], ["O", 0.5031, 0.0872, 0.6405], ["O", 0.7776, 0.4554, 0.5443], ["O", 0.4535, 0.4602, 0.5913], ["O", 0.8852, 0.5194, 0.636], ["Mg", 0.1605, 0.9348, 0.6026], ["O", 0.4766, 0.8193, 0.9628], ["O", 0.6934, 0.8238, 0.8015], ["O", 0.9777, 0.6376, 0.5643], ["O", 0.2944, 0.9626, 0.5577], ["Ti", 0.9592, 0.65, 0.8599], ["O", 0.0502, 0.8636, 0.5517], ["O", 0.5109, 0.5151, 0.7742], ["O", 0.4953, 0.7882, 0.7442], ["O", 0.2253, 0.8236, 0.4845], ["O", 0.8929, 0.1382, 0.8823], ["Ti", 0.1417, 0.3275, 0.6259], ["O", 0.381, 0.0586, 0.8854], ["O", 0.8599, 0.8721, 0.4588], ["O", 0.0825, 0.5424, 0.8789], ["O", 0.3308, 0.4781, 0.8434], ["Mg", 0.1329, 0.2996, 0.5245], ["O", 0.7603, 0.4768, 0.9458], ["O", 0.1211, 0.6282, 0.4616], ["O", 0.2332, 0.9966, 0.6556], ["Ti", 0.2388, 0.1133, 0.9115], ["O", 0.5761, 0.9275, 0.5753], ["Ti", 0.9468, 0.0491, 0.7624], ["Mg", 0.4853, 0.0131, 0.8338], ["Mg", 0.1037, 0.7973, 0.8038], ["O", 0.4957, 0.5437, 0.6874], ["Mg", 0.1666, 0.0415, 0.716], ["O", 0.2418, 0.531, 0.9462], ["O", 0.0471, 0.7883, 0.8683], ["O", 0.4648, 0.9726, 0.4844], ["Mg", 0.8485, 0.3494, 0.6597], ["Ti", 0.4401, 0.9052, 0.5377], ["O", 0.5171, 0.476, 0.5006], ["Ti", 0.9173, 0.4839, 0.5801], ["Ti", 0.3552, 0.1122, 0.6568], ["O", 0.8053, 0.8347, 0.5653], ["O", 0.3748, 0.2458, 0.7994], ["O", 0.8217, 0.7932, 0.6441], ["O", 0.2513, 0.2786, 0.9055], ["Ti", 0.952, 0.7893, 0.5936], ["O", 0.7009, 0.6918, 0.4795], ["O", 0.0783, 0.1682, 0.5728], ["Ti", 0.8609, 0.958, 0.6701], ["Mg", 0.5342, 0.2317, 0.8995], ["Mg", 0.3883, 0.415, 0.6537], ["O", 0.7995, 0.9244, 0.7291], ["O", 0.6245, 0.1195, 0.4511], ["Ti", 0.4099, 0.6281, 0.5748], ["Mg", 0.1282, 0.7046, 0.5248], ["Mg", 0.9437, 0.2623, 0.8355], ["O", 0.0291, 0.4205, 0.4909], ["O", 0.4456, 0.7421, 0.5323], ["Mg", 0.2238, 0.1307, 0.8145], ["O", 0.5586, 0.3804, 0.8614], ["O", 0.1338, 0.1305, 0.979], ["Mg", 0.6856, 0.5153, 0.8756], ["Mg", 0.1823, 0.0011, 0.5054], ["O", 0.9617, 0.729, 0.7159], ["O", 0.009, 0.2544, 0.652], ["Ti", 0.4035, 0.886, 0.9163], ["O", 0.3147, 0.7617, 0.8967], ["O", 0.7938, 0.9158, 0.8779], ["O", 0.2055, 0.1783, 0.4797], ["O", 0.7063, 0.2399, 0.9239], ["Mg", 0.6375, 0.0882, 0.6001], ["O", 0.7403, 0.6659, 0.74], ["O", 0.0378, 0.7126, 0.9577], ["O", 0.5678, 0.0675, 0.7676], ["O", 0.843, 0.3953, 0.8664], ["O", 0.5865, 0.306, 0.7728], ["Ti", 0.6806, 0.7941, 0.8584], ["Mg", 0.826, 0.6334, 0.6826], ["O", 0.3714, 0.3508, 0.455], ["Ti", 0.5815, 0.4252, 0.7233], ["O", 0.2506, 0.6129, 0.5595], ["Mg", 0.3852, 0.6568, 0.8501], ["Ti", 0.8353, 0.3359, 0.9215], ["O", 0.7746, 0.078, 0.6463], ["Mg", 0.887, 0.9513, 0.5242], ["O", 0.7136, 0.019, 0.9542], ["O", 0.6185, 0.6322, 0.9837], ["O", 0.9562, 0.6698, 0.8015], ["Ti", 0.3268, 0.8352, 0.7633], ["Ti", 0.4594, 0.3556, 0.5452], ["Ti", 0.756, 0.2766, 0.5431], ["Mg", 0.1267, 0.7818, 0.6949], ["O", 0.9688, 0.2981, 0.956], ["O", 0.615, 0.6588, 0.5826], ["O", 0.9743, 0.9756, 0.6198], ["O", 0.3453, 0.98, 0.7953], ["O", 0.7307, 0.4187, 0.7005], ["O", 0.5715, 0.6465, 0.8472], ["Mg", 0.1652, 0.6741, 0.9197], ["O", 0.3711, 0.6845, 0.6274], ["Ti", 0.4574, 0.1875, 0.7504]]}, "structure_after_r2scan": {"lattice_angstrom": [[10.88, 0.0, 0.0], [0.0, 10.88, 0.0], [0.0, 0.0, 30.943]], "sites_fractional": [["Si", 0.9713, 0.9768, 0.4367], ["Si", 0.2704, 0.255, 0.4381], ["Si", 0.04, 0.5065, 0.4468], ["Si", 0.2163, 0.7448, 0.4402], ["Si", 0.5233, 0.0208, 0.4369], ["Si", 0.7278, 0.2282, 0.4388], ["Si", 0.4748, 0.4673, 0.4469], ["Si", 0.7701, 0.765, 0.4399], ["Si", 0.1343, 0.3751, 0.3963], ["Si", 0.3782, 0.1209, 0.3936], ["Si", 0.1139, 0.8719, 0.3921], ["Si", 0.3744, 0.6273, 0.404], ["Si", 0.6223, 0.3779, 0.3985], ["Si", 0.8725, 0.1264, 0.3952], ["Si", 0.6294, 0.8723, 0.3962], ["Si", 0.8846, 0.6166, 0.4015], ["Si", 0.0022, 0.2526, 0.3527], ["Si", 0.2478, 0.9979, 0.3512], ["Si", 0.9936, 0.7412, 0.3508], ["Si", 0.2554, 0.504, 0.3531], ["Si", 0.5012, 0.2521, 0.3514], ["Si", 0.7489, 0.0001, 0.351], ["Si", 0.4984, 0.7475, 0.3543], ["Si", 0.7523, 0.5017, 0.3544], ["Si", 0.125, 0.125, 0.3076], ["Si", 0.375, 0.375, 0.3076], ["Si", 0.125, 0.625, 0.3076], ["Si", 0.375, 0.875, 0.3076], ["Si", 0.625, 0.125, 0.3076], ["Si", 0.875, 0.375, 0.3076], ["Si", 0.625, 0.625, 0.3076], ["Si", 0.875, 0.875, 0.3076], ["Si", 0.0, 0.0, 0.2637], ["Si", 0.25, 0.25, 0.2637], ["Si", 0.0, 0.5, 0.2637], ["Si", 0.25, 0.75, 0.2637], ["Si", 0.5, 0.0, 0.2637], ["Si", 0.75, 0.25, 0.2637], ["Si", 0.5, 0.5, 0.2637], ["Si", 0.75, 0.75, 0.2637], ["Si", 0.125, 0.375, 0.2197], ["Si", 0.375, 0.125, 0.2197], ["Si", 0.125, 0.875, 0.2197], ["Si", 0.375, 0.625, 0.2197], ["Si", 0.625, 0.375, 0.2197], ["Si", 0.875, 0.125, 0.2197], ["Si", 0.625, 0.875, 0.2197], ["Si", 0.875, 0.625, 0.2197], ["Si", 0.0, 0.25, 0.1758], ["Si", 0.25, 0.0, 0.1758], ["Si", 0.0, 0.75, 0.1758], ["Si", 0.25, 0.5, 0.1758], ["Si", 0.5, 0.25, 0.1758], ["Si", 0.75, 0.0, 0.1758], ["Si", 0.5, 0.75, 0.1758], ["Si", 0.75, 0.5, 0.1758], ["Si", 0.125, 0.125, 0.1318], ["Si", 0.375, 0.375, 0.1318], ["Si", 0.125, 0.625, 0.1318], ["Si", 0.375, 0.875, 0.1318], ["Si", 0.625, 0.125, 0.1318], ["Si", 0.875, 0.375, 0.1318], ["Si", 0.625, 0.625, 0.1318], ["Si", 0.875, 0.875, 0.1318], ["Si", 0.999, 0.0021, 0.0882], ["Si", 0.2478, 0.2525, 0.0885], ["Si", 0.9987, 0.5003, 0.0857], ["Si", 0.2488, 0.7515, 0.0863], ["Si", 0.5, 0.9998, 0.0882], ["Si", 0.7507, 0.2514, 0.0849], ["Si", 0.4993, 0.497, 0.0854], ["Si", 0.7539, 0.7469, 0.0891], ["Si", 0.1304, 0.3796, 0.0416], ["Si", 0.369, 0.1222, 0.0459], ["Si", 0.1181, 0.876, 0.0432], ["Si", 0.3703, 0.6252, 0.0409], ["Si", 0.6209, 0.3681, 0.0378], ["Si", 0.88, 0.1247, 0.0412], ["Si", 0.6337, 0.8778, 0.0472], ["Si", 0.8705, 0.6234, 0.0412], ["Si", 0.0279, 0.2347, 0.9993], ["Si", 0.2246, 0.023, 0.0015], ["Si", 0.9771, 0.7694, 0.9992], ["Si", 0.273, 0.4778, 0.9933], ["Si", 0.4657, 0.2543, 0.9978], ["Si", 0.7729, 0.9758, 0.9998], ["Si", 0.5247, 0.7385, 0.0062], ["Si", 0.7181, 0.5274, 0.9965], ["Ti", 0.4751, 0.4165, 0.8149], ["O", 0.1131, 0.1531, 0.7758], ["O", 0.3813, 0.3767, 0.9881], ["O", 0.6033, 0.2503, 0.5602], ["Ti", 0.8716, 0.7968, 0.7596], ["Ti", 0.6768, 0.8116, 0.5993], ["O", 0.1935, 0.9081, 0.7496], ["O", 0.9648, 0.9508, 0.799], ["Mg", 0.197, 0.6248, 0.6205], ["O", 0.8108, 0.6858, 0.8762], ["Mg", 0.6202, 0.681, 0.7802], ["O", 0.1139, 0.3526, 0.8437], ["Mg", 0.9761, 0.9937, 0.8665], ["O", 0.2932, 0.749, 0.8046], ["O", 0.0936, 0.7624, 0.6343], ["O", 0.134, 0.0991, 0.8731], ["O", 0.4837, 0.3218, 0.7021], ["O", 0.8651, 0.2064, 0.7929], ["O", 0.3187, 0.3192, 0.544], ["O", 0.7766, 0.2783, 0.4856], ["Mg", 0.6723, 0.588, 0.5227], ["Ti", 0.2111, 0.4401, 0.8793], ["Mg", 0.6918, 0.2024, 0.8019], ["Ti", 0.7402, 0.089, 0.9005], ["O", 0.8449, 0.3079, 0.6005], ["O", 0.9888, 0.0539, 0.7087], ["O", 0.8745, 0.873, 0.985], ["O", 0.587, 0.8067, 0.6523], ["O", 0.0723, 0.413, 0.5787], ["O", 0.3158, 0.7619, 0.702], ["O", 0.4664, 0.183, 0.9521], ["O", 0.548, 0.8846, 0.881], ["O", 0.3426, 0.134, 0.7193], ["O", 0.3056, 0.257, 0.6338], ["O", 0.8405, 0.1221, 0.5558], ["Ti", 0.9416, 0.1529, 0.6058], ["O", 0.277, 0.9783, 0.9534], ["O", 0.2159, 0.4678, 0.6495], ["Mg", 0.6126, 0.9325, 0.7505], ["O", 0.6198, 0.135, 0.8572], ["Ti", 0.4713, 0.7181, 0.6804], ["O", 0.0239, 0.0266, 0.4823], ["O", 0.5064, 0.0846, 0.645], ["O", 0.7883, 0.4627, 0.5453], ["O", 0.4638, 0.4697, 0.5901], ["O", 0.8947, 0.5357, 0.6374], ["Mg", 0.1599, 0.9932, 0.5974], ["O", 0.475, 0.8259, 0.9671], ["O", 0.7028, 0.8394, 0.8019], ["O", 0.984, 0.652, 0.564], ["O", 0.3028, 0.9958, 0.5563], ["Ti", 0.9776, 0.688, 0.8607], ["O", 0.0625, 0.8823, 0.5538], ["O", 0.5148, 0.5363, 0.7744], ["O", 0.5192, 0.7777, 0.7381], ["O", 0.2271, 0.8297, 0.4834], ["O", 0.886, 0.1637, 0.8863], ["Ti", 0.1484, 0.331, 0.6253], ["O", 0.3695, 0.0402, 0.8827], ["O", 0.8653, 0.8786, 0.458], ["O", 0.101, 0.5795, 0.8772], ["O", 0.3383, 0.4987, 0.846], ["Mg", 0.1397, 0.3127, 0.5237], ["O", 0.7609, 0.4863, 0.9472], ["O", 0.1228, 0.6341, 0.4611], ["O", 0.2277, 0.0021, 0.6589], ["Ti", 0.2512, 0.1249, 0.912], ["O", 0.5888, 0.9476, 0.5739], ["Ti", 0.9629, 0.0907, 0.7669], ["Mg", 0.4941, 0.0152, 0.8395], ["Mg", 0.1198, 0.8327, 0.8037], ["O", 0.5079, 0.5521, 0.6847], ["Mg", 0.1744, 0.0698, 0.7214], ["O", 0.2347, 0.5119, 0.943], ["O", 0.0593, 0.8282, 0.8688], ["O", 0.4588, 0.9819, 0.4827], ["Mg", 0.8578, 0.3688, 0.6611], ["Ti", 0.4469, 0.9309, 0.5388], ["O", 0.5223, 0.4835, 0.4994], ["Ti", 0.9253, 0.5001, 0.5806], ["Ti", 0.3574, 0.1142, 0.6592], ["O", 0.8182, 0.8496, 0.5645], ["O", 0.3838, 0.2643, 0.8003], ["O", 0.8286, 0.8099, 0.6431], ["O", 0.2927, 0.2824, 0.8944], ["Ti", 0.9663, 0.8062, 0.5956], ["O", 0.7064, 0.7013, 0.4799], ["O", 0.0921, 0.173, 0.581], ["Ti", 0.8643, 0.968, 0.6746], ["Mg", 0.5278, 0.2583, 0.9001], ["Mg", 0.3978, 0.4221, 0.6521], ["O", 0.7853, 0.9326, 0.7274], ["O", 0.6256, 0.1234, 0.4519], ["Ti", 0.4135, 0.6394, 0.5735], ["Mg", 0.1343, 0.7166, 0.5253], ["Mg", 0.9456, 0.2928, 0.8411], ["O", 0.0317, 0.429, 0.4908], ["O", 0.4354, 0.7694, 0.5362], ["Mg", 0.2156, 0.2124, 0.8241], ["O", 0.5666, 0.4028, 0.8624], ["O", 0.1373, 0.1379, 0.9785], ["Mg", 0.6992, 0.534, 0.879], ["Mg", 0.1981, 0.01, 0.5001], ["O", 0.9763, 0.7836, 0.7149], ["O", 0.0165, 0.2708, 0.6547], ["Ti", 0.4076, 0.889, 0.9193], ["O", 0.327, 0.759, 0.8996], ["O", 0.7985, 0.9397, 0.8767], ["O", 0.2106, 0.1894, 0.4802], ["O", 0.697, 0.2523, 0.927], ["Mg", 0.6386, 0.1022, 0.6046], ["O", 0.7722, 0.6734, 0.7416], ["O", 0.0418, 0.7169, 0.9573], ["O", 0.6013, 0.1101, 0.7569], ["O", 0.8408, 0.4118, 0.8704], ["O", 0.5933, 0.3321, 0.7757], ["Ti", 0.6923, 0.8084, 0.8593], ["Mg", 0.8549, 0.6644, 0.682], ["O", 0.3734, 0.3578, 0.4552], ["Ti", 0.5899, 0.4414, 0.7238], ["O", 0.2542, 0.6187, 0.5591], ["Mg", 0.3993, 0.6746, 0.8491], ["Ti", 0.8329, 0.3413, 0.9237], ["O", 0.784, 0.0878, 0.6468], ["Mg", 0.9005, 0.9627, 0.5237], ["O", 0.7128, 0.0255, 0.9551], ["O", 0.6165, 0.6349, 0.9845], ["O", 0.9744, 0.7063, 0.8022], ["Ti", 0.3492, 0.8343, 0.7594], ["Ti", 0.4665, 0.364, 0.5449], ["Ti", 0.7647, 0.2844, 0.5446], ["Mg", 0.1505, 0.832, 0.6896], ["O", 0.9689, 0.3049, 0.9576], ["O", 0.6229, 0.6728, 0.5768], ["O", 0.9834, 0.9873, 0.6239], ["O", 0.4381, 0.9587, 0.7845], ["O", 0.7378, 0.421, 0.7032], ["O", 0.5871, 0.6619, 0.8472], ["Mg", 0.1793, 0.6811, 0.9243], ["O", 0.3756, 0.6886, 0.6265], ["Ti", 0.4709, 0.2078, 0.7493]]}, "definitions": "The barrier for holes is the channel's valence edge less the insulator's, and that for electrons is the insulator's conduction edge less the channel's. By our own rule, the glass's valence edge passes over one filled level for every 20 anions, which in oxides usually puts it 0.2 to 0.7 eV under the highest, and with nitrogen can put it further. Its conduction edge passes over up to as many empty levels that are spread over fewer than ten atoms.", "run_times": ["r²SCAN and HSE06 on the channel's crystal in our DFT code (8 atoms): 26 s on 16 vCPUs (Intel Xeon).", "melt, quench and vibrations of the glass with PET-MAD, 6 runs (115 atoms): 2,374 to 3,459 s each on 4 vCPUs (AMD EPYC).", "r²SCAN relaxation of the glass in our DFT code, 6 runs (115 atoms): 113 to 442 s each on 16 vCPUs (AMD EPYC, Intel Xeon).", "levels of the glass in our DFT code, once with HSE06 and twice with dielectric-dependent PBE0, 6 runs (115 atoms): 313 to 863 s each on 16 vCPUs (AMD EPYC, Intel Xeon).", "melt and quench of the insulator on the channel with PET-MAD, 10 runs (229 atoms): 734 to 1,355 s each on 16 vCPUs (AMD EPYC, Intel Xeon).", "r²SCAN relaxation of the stack in our DFT code, 10 runs (229 atoms): 130 to 315 s each on 16 vCPUs (AMD EPYC, Intel Xeon)."]}